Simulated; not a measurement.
{"formula": "Ni2V2O7", "space_group": "P2_1/c", "property": "surface energy and band edges", "of": {"face": "(0 0 1)", "termination": "O (out of NiVO), with half a plane of O at 0.66 Å, NiV (out of NiVO) at 1.25 Å and O at 1.54 Å beneath it as cut"}, "method": {"name": "r²SCAN+U (U = 2.4 eV on Ni and 1 eV on V) on a slab, with HSE06 for the band edges that are marked so", "program": "dft", "known_error": "Magnets with a gap are untested, and on ten faces of other crystals ionisation energies were on average 0.8 eV too low in r²SCAN and 0.4 eV off in HSE06, and up to 1.7 and 1.1 too low. No slab in those tests had a U."}, "notes": ["The slab was started in the crystal's magnetic order, and no other was tried at the face.", "The band edges are the crystal's own, and leave out the face's states in the gap.", "The moments are sizes, for each element's outermost atoms, however deep those lie. Each is within a sphere whose radius is about 0.4 of its atom's shortest bond, so a change in that bond at the face changes the value by that alone.", "The cut isn't flat, but goes round some atoms.", "The cut breaks 14.8 Ni–O (2.04 to 2.06 Å) bonds per nm², for the two new faces together.", "With a U, the d or f electrons at a face may have several states, and no other was sought.", "The slab is bare and stoichiometric. A learned potential (PET-OMat) chose its cut and starting positions, from which r²SCAN+U relaxed it, with its middle held. A reconstruction may have been missed.", "The remaining notes are on the crystal's structure and ground state.", "In our tests on oxides of divalent Mn or Ni, the gap in r²SCAN with a U was mostly too narrow, by up to 1.8 eV.", "r²SCAN+U can choose the wrong magnetic order, or give one to a crystal that really has none."], "caution": "The crystal's structure or ground state is in some doubt; see the notes after the results.", "values": {"surface_energy_J_per_m2": 0.86, "ionisation_energy_eV": 8.23, "electron_affinity_eV": 5.41, "ionisation_energy_hse06_eV": 8.88, "electron_affinity_hse06_eV": 5.04, "gap_at_face_eV": 2.35, "filled_surface_states_above_valence_top_eV": 0.47, "tensile_surface_stress_averaged_over_directions_N_per_m": 0.6, "outer_atoms_move_out_from_slab_middle_A": {"O": 0.07}, "moment_within_spheres_of_topmost_atoms_μB": {"Ni": 1.61}, "their_moment_within_spheres_in_the_crystal_μB": {"Ni": 1.69}}, "structure": {"cell": {"a": 6.533, "b": 8.295, "c": 9.361, "beta": 99.97}, "sites": [["Ni", "4e", 0.1463, 0.1215, 0.4633], ["Ni", "4e", 0.3035, 0.1127, 0.1792], ["V", "4e", 0.1942, 0.0191, 0.8128], ["V", "4e", 0.362, 0.7404, 0.0315], ["O", "4e", 0.0282, 0.0836, 0.2477], ["O", "4e", 0.1467, 0.6206, 0.9933], ["O", "4e", 0.1691, 0.1307, 0.9599], ["O", "4e", 0.2557, 0.1416, 0.6813], ["O", "4e", 0.3207, 0.6256, 0.6519], ["O", "4e", 0.3961, 0.6305, 0.3763], ["O", "4e", 0.4272, 0.1262, 0.3949]], "relaxed_in": "r²SCAN+U (U = 2.4 eV on Ni and 1 eV on V)", "starting_structure": "a measured one from the Crystallography Open Database", "slab": {"atoms": 132, "thickness_A": 27.7, "surface_cell": {"a": 6.53, "b": 8.3, "gamma": 90.0}}}, "ground_state": {"method": "r²SCAN+U", "program": "dft", "energy_above_hull_meV_per_atom": 0, "magnetic_order": "antiferromagnetic", "kind_of_order_is_decided_in_this_method": false}, "notes_on_the_results": {"notes": ["The remaining notes are on the crystal's structure and ground state.", "The magnetic order is undecided, since the lowest states are too close to rank with confidence."]}, "run_times": {"this_property": ["The learned potential PET-OMat, first guess at the structure, which DFT may not use (44 atoms): 16 s on 4 vCPUs (AMD EPYC).", "The learned potential PET-OMat, screening and relaxations of candidate slabs, 4 runs: from 2.2 min (at most 96 atoms, 1 face) to 15 min (at most 200 atoms, 9 faces) on 16 vCPUs (AMD EPYC), summing to 31 min.", "r²SCAN+U relaxation in a fixed cell, 6 runs (spin-polarised, cell with vacuum): from 1.9 min (88 atoms, 6 k-points, 5 steps) to 4.2 min (132 atoms, 6 k-points, 4 steps) on 16 vCPUs (AMD EPYC), summing to 18 min.", "r²SCAN+U single point, 12 runs (spin-polarised): from 38 s (44 atoms, 36 k-points) to 6.5 min (132 atoms, 12 k-points, cell with vacuum) on 16 vCPUs (AMD EPYC), summing to 26 min.", "r²SCAN+U single point with band energies, 4 runs (spin-polarised): from 18 s (44 atoms, 16 k-points, bands at 1 k-point) to 11 min (132 atoms, 12 k-points, bands at 17 k-points, cell with vacuum) on 16 vCPUs (AMD EPYC), summing to 29 min.", "HSE06 single point with band energies (44 atoms, 16 k-points, bands at 1 k-point, spin-polarised): 1.9 min on 32 vCPUs (AMD EPYC).", "HSE06 single point, 3 runs (88 atoms, 4 k-points, spin-polarised, cell with vacuum): 88 min to 1.9 h each on 32 vCPUs (AMD EPYC), summing to 5.0 h.", "Together these used 189 vCPU-hours.", "These runs were for 3 cuts of its faces together."]}}